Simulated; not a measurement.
{"case": "Sn in place of Ga at the interface of Pt(001) on GaAs(001)", "method": "The results below are calculated by density functional theory, and not measured. Each follows the name of its functional. The learned potential PET-MAD relaxed 58 starting structures. From its lowest and displacements of the best, r²SCAN in our DFT code (PAW, 500 eV, Gaussian smearing of 0.1 eV) relaxed 12 to 0.02 eV/Å on a shifted 3×3 k-mesh, and gave the listed sites' values on 5×5. The slab has a dipole correction. Its two ends are held, at the distance that PET-MAD's relaxation or else the clean cell gave, unless r²SCAN's stress across it was over 0.3 GPa and so reset that. HSE06, also in our DFT code, ran on the whole cell at r²SCAN's structures. Its value is its difference from r²SCAN on 2×2, added to r²SCAN's. Taking that on 2×2 with another shift instead moves the energies and shifts that are given by up to 0.04 eV. For 3 of HSE06's sites our DFT code warned that a state with a gap or unpaired electrons might lie lower, which wasn't pursued. Band edges are the bulk crystal's in the same functional, placed in the cell by the potential at its atoms. For the lower density, only each region's lowest site, and any undistorted rival of a distorted one, were relaxed again by r²SCAN in a wider cell, with spin where they had it and values on 3×3. The meshes leave a change of under about 0.03 eV between the densities unresolved. A site has spin only where a moment is given. Nothing has spin–orbit coupling.", "check_against_measurements": "Too few measurements were found to check this method on compounds: r²SCAN missed 5 measured shifts of the barrier, all but one by hydrogen at an unknown density, by 0.06 eV (root mean square), against 0.14 eV for guessing no change. At contacts on Si and Ge the same method failed its checks of both segregation energies and shifts. No measurement tested a segregation or partition energy at a contact on a compound, which site is lowest, the barriers themselves, or any value in HSE06 or at the lower density.", "numerical_checks": "In 24 cases at contacts, r²SCAN single points in VASP came within 0.08 eV of our DFT code's for one segregation energy each and any shift, and a finer k-mesh moved those by up to 0.04 eV. A longer search found no lower site for that energy but for a form of Se in Si that only a dense sheet can take. A slab thinner by a fifth moved four dopants' energies at one contact by up to 0.07 eV from the semiconductor's interior and 0.13 eV from the metal's.", "limits": "This is one ordered interface at 0 K, with one dopant atom in each cell. It has no steps, dislocations, vacancies, clusters or second phases, which can dominate a real sample, and nothing tests whether so much of the dopant would dissolve.", "interface": "Calculated figures here are r²SCAN's, unless another method is named. Pt (fcc, space group Fm-3m, with a = 3.94 Å before straining) is laid with its (001) face on GaAs(001), and its [1 0 0] direction along the semiconductor's [1 1 0]. The semiconductor has r²SCAN's own lattice, and the contact is strained to fit it, by +1.7% both along that direction and across it. That leaves it under a mean tension of 1.9 GPa, which a relaxed film lacks. That stress lowers a dopant's energy inside the contact by about 0.06 eV for each 5 Å³ that it adds, and does the opposite for one that shrinks the crystal. This orientation was picked because it fits a small cell, and needn't be the one in which a real film grows. The GaAs ends in a plane of 4 Ga. The next plane has 8 Pt, and the one over it 8 Pt. The bonds from the semiconductor to the contact, up to 1.2 times the sum of the covalent radii, are 16 Ga–Pt of 2.54 to 2.59 Å and 2 As–Pt of 2.69 Å. The slab has 30 Å of the semiconductor under 16 Å of the contact. The contact's far face is held on the strained crystal's sites, and is bare. The clean slab is calculated without spin, though r²SCAN would give the contact moments of up to 0.4 μB an atom, which the real metal lacks. Hydrogen closes 6 of the 8 bonds of the semiconductor's far face, and lone pairs fill the rest. The learned potential PET-MAD searched over where each crystal ends and how the two lie, with single atoms of Pt added or removed, and r²SCAN relaxed 10 of its lowest structures. The lowest of those was taken, with chemical potentials in the middle of their range. Short anneals with that potential then found no lower arrangement of the same atoms. The search may have missed a lower structure, and kept only abrupt ones, so any mixing or further reaction of the two crystals is left out. The structure wasn't compared with a measured one.", "definitions": "The segregation energy is that of the cell with Sn on the lowest site found at the interface, less that with it on the lowest found in one side's interior, both in place of Ga. It is negative where the dopant prefers the interface, which reaches from about 4.0 Å under the boundary to 3.7 Å over it. The boundary is the height at which GaAs, below, meets Pt. The energies in sites count from that lowest site at the interface. Every cell is neutral and has one dopant, so in an interior too the dopants form a sheet. Its carriers can pass to the other side, 1 to 2 nm away, so that reference isn't a bulk crystal's at a set Fermi level. The shift is the doped cell's barrier for electrons less the clean cell's, from the electrostatic potential at the deep atoms of each side, so that it includes any band bending in the first 1 to 2 nm. The barrier for holes changes by as much the other way. A barrier lies between the Fermi level and a band edge of bulk GaAs, and is negative where the Fermi level is in that band. It wasn't tried in place of As or Pt or as an interstitial, where it may lie lower.", "warnings": ["HSE06 had a coarse k-mesh here, on which other contacts' shifts were up to about 0.1 eV off.", "Inside GaAs the dopant trades some charge with Pt, which lowers that reference by an amount that depends on its depth and density.", "Some of these results are doubtful; see the notes after them."], "dopant_density_in_1e14_per_cm2": 1.56, "segregation_energy_eV": {"from the interior of GaAs": {"r2SCAN": -1.42, "HSE06": -1.5}}, "electron_barrier_shift_eV": {"r2SCAN": 0.13, "HSE06": 0.18}, "lowest_site_at_the_interface": {"relaxed_in": "r2SCAN", "place": "the first atomic layer of GaAs", "sort": "in place of Ga", "height_over_the_boundary_A": -0.9, "neighbours": "4 Pt at 2.65 to 2.76 Å and 2 As at 2.65 Å", "replaces_atom": 82}, "barriers_eV": {"r2SCAN": {"clean": {"for electrons": 0.59, "for holes": 0.37}, "doped": {"for electrons": 0.72, "for holes": 0.24}}, "HSE06": {"clean": {"for electrons": 0.84, "for holes": 0.51}, "doped": {"for electrons": 1.02, "for holes": 0.33}}}, "at_a_lower_density_in_r2SCAN": {"dopant_density_in_1e14_per_cm2": 0.78, "segregation_energy_eV": {"from the interior of GaAs": -1.11}, "electron_barrier_shift_eV": 0.08, "neighbours_at_the_interface": "2 As at 2.64 Å and 4 Pt at 2.64 to 2.76 Å"}, "sites": [{"relaxed_in": "r2SCAN", "place": "the interior of GaAs", "sort": "in place of Ga", "height_over_the_boundary_A": -15.0, "neighbours": "4 As at 2.62 to 2.64 Å", "replaces_atom": 61, "counts_as_the_interface": false, "energy_eV": {"r2SCAN": 1.42, "HSE06": 1.5}, "raises_the_upper_ends_levels_against_the_lowers_by_eV": {"r2SCAN": 1.16}}, {"relaxed_in": "r2SCAN", "place": "the seventh atomic layer of GaAs", "sort": "in place of Ga", "height_over_the_boundary_A": -9.3, "neighbours": "4 As at 2.59 to 2.61 Å", "replaces_atom": 65, "counts_as_the_interface": false, "energy_eV": {"r2SCAN": 1.06}, "raises_the_upper_ends_levels_against_the_lowers_by_eV": {"r2SCAN": 1.06}}, {"relaxed_in": "r2SCAN", "place": "the third atomic layer of GaAs", "sort": "in place of Ga", "height_over_the_boundary_A": -3.6, "neighbours": "4 As at 2.60 to 2.62 Å", "replaces_atom": 80, "counts_as_the_interface": true, "energy_eV": {"r2SCAN": 0.47, "HSE06": 0.43}, "electron_barrier_shift_eV": {"r2SCAN": -0.19, "HSE06": -0.2}}, {"relaxed_in": "r2SCAN", "place": "the first atomic layer of GaAs", "sort": "in place of Ga", "height_over_the_boundary_A": -0.9, "neighbours": "4 Pt at 2.65 to 2.76 Å and 2 As at 2.65 Å", "replaces_atom": 82, "counts_as_the_interface": true, "energy_eV": {"r2SCAN": 0.0, "HSE06": 0.0}, "electron_barrier_shift_eV": {"r2SCAN": 0.13, "HSE06": 0.18}}], "change_in_an_electrons_potential_energy": {"about": "In r²SCAN, with the dopant on that lowest site: the median over the other atoms in slices of 4 Å, against the deep atoms of GaAs.", "height_over_the_boundary_A": [-30, -26, -22, -18, -14, -10, -7, -2, 2, 6, 9, 13, 16], "eV": [0.0, 0.0, 0.0, 0.0, 0.0, 0.0, 0.0, -0.03, -0.13, -0.14, -0.13, -0.13, -0.13]}, "structures": {"about": "Cartesian positions in Å, both relaxed in r²SCAN. The doped one has the lowest site at the interface, and began from PET-MAD's relaxed structure. Atoms count from 1.", "cell": [[8.0141, 0.0, 0.0], [0.0, 8.0141, 0.0], [0.0, 0.0, 60.8403]], "boundary_z": 38.16, "held_atoms": [1, 2, 8, 9, 15, 16, 22, 23, 29, 30, 31, 32, 33, 34, 123, 124, 129, 130, 135, 136, 141, 142, 147, 148, 153, 154, 159, 160, 165, 166], "clean": ["As 1.995 0.055 7.341", "Ga 4.171 4.026 8.948", "As 3.997 6.024 10.361", "Ga 6.001 1.984 11.778", "As 6.001 4.008 13.180", "Ga -0.001 0.003 14.614", "As 8.004 2.006 16.031", "As 1.994 3.874 7.729", "Ga 3.824 0.018 8.948", "As 3.997 2.017 10.360", "Ga 6.001 6.032 11.780", "As 6.001 0.002 13.211", "Ga 7.995 4.010 14.614", "As 8.004 6.013 16.031", "As 6.002 7.880 7.730", "Ga 7.831 4.026 8.948", "As 8.005 6.025 10.361", "Ga 1.994 2.025 11.780", "As 1.994 4.009 13.212", "Ga 3.989 0.003 14.614", "As 3.998 2.006 16.031", "As 6.001 4.060 7.341", "Ga 0.165 0.019 8.948", "As 8.005 2.018 10.361", "Ga 1.994 5.991 11.779", "As 1.994 0.001 13.181", "Ga 4.007 4.010 14.614", "As 3.998 6.013 16.031", "H 1.994 6.561 7.213", "H 1.994 4.654 6.445", "H 1.993 2.507 7.095", "H 6.002 6.513 7.095", "H 6.001 0.646 6.446", "H 6.001 2.552 7.217", "Ga 1.994 6.011 17.447", "As 1.994 0.003 18.863", "Ga 3.996 4.010 20.285", "As 3.994 6.013 21.703", "Ga 6.001 2.006 23.114", "As 6.001 4.010 24.529", "Ga 7.995 0.003 25.956", "As 7.990 2.006 27.374", "Ga 1.994 6.013 28.763", "As 1.994 0.003 30.169", "Ga 3.955 4.010 31.629", "Ga 1.994 2.009 17.448", "As 1.994 4.010 18.867", "Ga 3.994 0.003 20.285", "As 3.994 2.006 21.702", "Ga 6.001 6.014 23.114", "As 6.001 0.003 24.530", "Ga 7.995 4.010 25.956", "As 7.990 6.013 27.374", "Ga 1.994 2.006 28.763", "As 1.994 4.010 30.169", "Ga 3.955 0.003 31.629", "Ga 6.001 6.016 17.451", "As 6.001 0.003 18.871", "Ga 8.005 4.010 20.285", "As 8.007 6.013 21.703", "Ga 1.994 2.007 23.127", "As 1.994 4.010 24.548", "Ga 4.006 0.003 25.956", "As 4.012 2.006 27.374", "Ga 6.001 6.013 28.821", "As 6.001 0.003 30.251", "Ga 0.032 4.010 31.629", "Ga 6.001 2.004 17.450", "As 6.001 4.010 18.867", "Ga 8.007 0.003 20.285", "As 8.007 2.006 21.702", "Ga 1.994 6.013 23.127", "As 1.994 0.003 24.547", "Ga 4.006 4.010 25.956", "As 4.012 6.013 27.374", "Ga 6.001 2.006 28.821", "As 6.001 4.010 30.251", "Ga 0.032 0.003 31.629", "As 3.927 6.013 33.047", "Ga 6.000 2.006 34.329", "As 6.000 4.010 35.696", "Ga 7.819 0.003 37.338", "Pt 7.984 2.006 38.904", "Pt 6.000 2.006 40.954", "Pt 3.981 2.006 42.836", "Pt 3.919 0.003 40.898", "Pt 1.993 0.003 42.835", "Pt 1.993 0.002 38.725", "As 3.927 2.006 33.047", "Ga 6.000 6.013 34.329", "As 6.000 0.003 35.696", "Ga 7.819 4.010 37.338", "Pt 7.983 6.014 38.904", "Pt 6.000 6.013 40.954", "Pt 3.981 6.014 42.836", "Pt 3.919 4.010 40.898", "Pt 1.993 4.010 42.835", "Pt 1.993 4.011 38.725", "As 0.059 6.013 33.047", "Ga 1.993 2.006 34.605", "As 1.993 4.010 36.041", "Ga 4.181 0.003 37.338", "Pt 4.016 2.006 38.904", "Pt 1.993 2.006 40.847", "Pt 0.005 2.006 42.836", "Pt 0.067 0.003 40.898", "Pt 6.000 0.003 42.812", "Pt 6.000 0.003 39.110", "As 0.059 2.006 33.047", "Ga 1.993 6.013 34.606", "As 1.993 0.003 36.041", "Ga 4.181 4.010 37.338", "Pt 4.017 6.013 38.904", "Pt 1.993 6.013 40.847", "Pt 0.005 6.014 42.836", "Pt 0.067 4.010 40.898", "Pt 6.000 4.010 42.812", "Pt 6.000 4.010 39.110", "Pt 6.000 2.006 44.730", "Pt 4.005 2.006 46.669", "Pt 1.993 2.007 48.607", "Pt 8.002 2.007 50.527", "Pt 6.000 2.006 52.421", "Pt 3.997 2.006 54.340", "Pt 3.995 0.003 44.751", "Pt 1.993 0.003 46.679", "Pt 8.006 0.003 48.605", "Pt 6.000 0.003 50.523", "Pt 3.996 0.003 52.421", "Pt 1.993 0.003 54.340", "Pt 6.000 6.014 44.730", "Pt 4.005 6.014 46.669", "Pt 1.993 6.014 48.607", "Pt 8.002 6.014 50.527", "Pt 6.000 6.014 52.421", "Pt 3.997 6.014 54.340", "Pt 3.995 4.010 44.751", "Pt 1.993 4.010 46.679", "Pt 8.006 4.010 48.605", "Pt 6.000 4.010 50.523", "Pt 3.996 4.010 52.421", "Pt 1.993 4.010 54.340", "Pt 1.993 2.006 44.754", "Pt 7.995 2.006 46.669", "Pt 6.000 2.007 48.611", "Pt 3.997 2.007 50.527", "Pt 1.993 2.006 52.421", "Pt 8.004 2.006 54.340", "Pt 8.005 0.003 44.751", "Pt 6.000 0.003 46.675", "Pt 3.994 0.003 48.605", "Pt 1.993 0.003 50.526", "Pt 8.004 0.003 52.421", "Pt 6.000 0.003 54.340", "Pt 1.993 6.014 44.754", "Pt 7.995 6.014 46.669", "Pt 6.000 6.014 48.611", "Pt 3.997 6.014 50.527", "Pt 1.993 6.014 52.421", "Pt 8.004 6.014 54.340", "Pt 8.005 4.010 44.751", "Pt 6.000 4.010 46.675", "Pt 3.994 4.010 48.605", "Pt 1.993 4.010 50.526", "Pt 8.004 4.010 52.421", "Pt 6.000 4.010 54.340"], "doped": ["As 1.995 0.055 7.098", "Ga 4.171 4.026 8.705", "As 3.998 6.024 10.119", "Ga 6.002 1.985 11.538", "As 6.002 4.008 12.941", "Ga 0.001 0.003 14.375", "As 8.007 2.007 15.794", "As 1.994 3.874 7.486", "Ga 3.824 0.018 8.705", "As 3.998 2.017 10.119", "Ga 6.002 6.032 11.539", "As 6.002 0.002 12.972", "Ga 7.997 4.010 14.375", "As 8.006 6.014 15.794", "As 6.002 7.880 7.487", "Ga 7.831 4.026 8.705", "As 8.005 6.025 10.119", "Ga 1.995 2.025 11.539", "As 1.995 4.009 12.972", "Ga 3.990 0.003 14.375", "As 3.999 2.007 15.794", "As 6.001 4.060 7.098", "Ga 0.165 0.019 8.705", "As 8.005 2.018 10.119", "Ga 1.994 5.992 11.538", "As 1.995 0.001 12.941", "Ga 4.008 4.010 14.376", "As 4.000 6.014 15.794", "H 1.994 6.561 6.970", "H 1.994 4.654 6.202", "H 1.993 2.507 6.852", "H 6.002 6.513 6.852", "H 6.001 0.646 6.202", "H 6.001 2.552 6.974", "Ga 1.996 6.012 17.213", "As 1.997 0.004 18.631", "Ga 4.001 4.011 20.050", "As 4.001 6.014 21.470", "Ga 6.004 2.008 22.890", "As 6.004 4.011 24.311", "Ga 8.008 0.005 25.723", "As 8.008 2.004 27.145", "Ga 1.994 6.020 28.568", "As 1.995 0.005 29.996", "Ga 4.000 4.012 31.376", "Ga 1.996 2.009 17.213", "As 1.997 4.011 18.634", "Ga 3.999 0.004 20.052", "As 4.001 2.008 21.470", "Ga 6.004 6.014 22.890", "As 6.003 0.004 24.307", "Ga 8.008 4.012 25.730", "As 8.008 6.019 27.145", "Ga 1.994 2.003 28.567", "As 1.989 4.011 29.976", "Ga 4.000 0.005 31.419", "Ga 6.003 6.017 17.213", "As 6.004 0.004 18.635", "Ga 8.006 4.011 20.051", "As 8.008 6.014 21.471", "Ga 1.998 2.009 22.890", "As 1.999 4.011 24.312", "Ga 4.002 0.004 25.729", "As 4.002 2.006 27.152", "Ga 6.008 6.020 28.569", "As 6.007 0.005 29.998", "Ga -0.005 4.012 31.412", "Ga 6.003 2.004 17.213", "As 6.004 4.011 18.630", "Ga 8.008 0.004 20.053", "As 8.008 2.008 21.471", "Ga 1.998 6.014 22.890", "As 1.999 0.004 24.307", "Ga 4.002 4.012 25.734", "As 4.002 6.018 27.152", "Ga 6.008 2.004 28.569", "As 6.013 4.012 29.978", "Ga -0.005 0.005 31.427", "As 3.999 5.993 32.811", "Ga 5.992 2.047 34.246", "As 5.999 4.012 35.719", "Sn 8.005 0.004 37.174", "Pt 8.004 2.041 38.866", "Pt 6.001 2.020 40.915", "Pt 3.998 2.012 42.853", "Pt 3.998 0.004 40.932", "Pt 1.990 0.004 42.817", "Pt 2.025 0.004 39.042", "As 4.000 2.031 32.810", "Ga 5.992 5.977 34.245", "As 5.878 0.005 35.594", "Ga 8.001 4.011 37.245", "Pt 8.005 5.981 38.866", "Pt 6.001 6.002 40.916", "Pt 3.998 6.009 42.854", "Pt 3.996 4.011 40.900", "Pt 1.993 4.011 42.818", "Pt 2.009 4.010 38.966", "As -0.004 6.008 32.841", "Ga 2.011 2.048 34.251", "As 2.000 4.012 35.728", "Ga 4.001 0.004 37.293", "Pt 3.999 2.009 38.857", "Pt 1.995 2.021 40.914", "Pt -0.009 2.010 42.845", "Pt -0.009 0.004 40.905", "Pt 6.006 0.004 42.817", "Pt 5.971 0.003 39.043", "As -0.005 2.016 32.841", "Ga 2.010 5.976 34.252", "As 2.121 0.006 35.598", "Ga 4.005 4.011 37.257", "Pt 3.998 6.012 38.858", "Pt 1.995 6.001 40.914", "Pt -0.009 6.012 42.846", "Pt -0.007 4.011 40.890", "Pt 6.003 4.011 42.818", "Pt 5.988 4.011 38.975", "Pt 6.004 2.007 44.743", "Pt 3.997 2.007 46.668", "Pt 1.993 2.007 48.610", "Pt 8.004 2.007 50.529", "Pt 6.000 2.007 52.421", "Pt 3.997 2.007 54.340", "Pt 3.998 0.004 44.752", "Pt 1.995 0.003 46.680", "Pt 8.004 0.003 48.605", "Pt 6.000 0.003 50.525", "Pt 3.996 0.003 52.421", "Pt 1.993 0.003 54.340", "Pt 6.004 6.015 44.743", "Pt 3.997 6.014 46.668", "Pt 1.994 6.014 48.610", "Pt 8.004 6.013 50.529", "Pt 6.000 6.014 52.421", "Pt 3.997 6.014 54.340", "Pt 3.998 4.011 44.755", "Pt 1.994 4.011 46.681", "Pt 8.004 4.010 48.606", "Pt 6.000 4.010 50.526", "Pt 3.996 4.010 52.421", "Pt 1.993 4.010 54.340", "Pt 1.991 2.007 44.743", "Pt 8.004 2.008 46.670", "Pt 6.000 2.007 48.610", "Pt 3.997 2.007 50.530", "Pt 1.993 2.007 52.421", "Pt 8.004 2.007 54.340", "Pt 8.005 0.004 44.756", "Pt 6.000 0.004 46.680", "Pt 3.997 0.003 48.606", "Pt 1.993 0.003 50.525", "Pt 8.004 0.003 52.421", "Pt 6.000 0.003 54.340", "Pt 1.991 6.015 44.743", "Pt 8.004 6.013 46.670", "Pt 6.000 6.014 48.610", "Pt 3.997 6.014 50.530", "Pt 1.993 6.014 52.421", "Pt 8.004 6.014 54.340", "Pt 8.005 4.011 44.754", "Pt 6.001 4.010 46.681", "Pt 3.997 4.010 48.606", "Pt 1.993 4.010 50.526", "Pt 8.004 4.010 52.421", "Pt 6.000 4.010 54.340"]}, "notes_on_the_results": {"warnings": ["In r²SCAN a site about halfway to the interior of GaAs differs from the like site there by −0.36 eV, so that reference depends on its depth or its neighbours.", "In r²SCAN the segregation energy from GaAs changes by +0.31 eV at the lower density, so the main value isn't a lone dopant's."]}, "run_times": ["r²SCAN relaxation in our DFT code, 22 runs (166 atoms): 454 to 1,398 s each on 16 vCPUs (AMD EPYC).", "search of the dopant's sites with the learned potential PET-MAD (166 atoms): 295 s on 16 vCPUs (AMD EPYC).", "r²SCAN single point in our DFT code, 11 runs (166 to 332 atoms): 298 to 1,569 s each on 32 vCPUs (AMD EPYC).", "HSE06 single point in our DFT code, 3 runs (166 atoms): 447 to 561 s each on 32 vCPUs (AMD EPYC).", "r²SCAN single point in our DFT code, 8 runs (166 atoms): 115 to 213 s each on 16 vCPUs (AMD EPYC).", "run in our DFT code that needed a larger machine, 5 runs (166 atoms): 554 to 661 s each on 32 vCPUs (AMD EPYC).", "run in our DFT code that needed a larger machine (166 atoms): 490 s on 60 vCPUs (AMD EPYC).", "HSE06 single point in our DFT code, 5 runs (166 atoms): 407 to 685 s each on 60 vCPUs (AMD EPYC, Intel Xeon).", "r²SCAN relaxation in our DFT code, 4 runs (332 atoms): 471 to 785 s each on 32 vCPUs (AMD EPYC).", "r²SCAN band edges of a bulk crystal in our DFT code, 2 runs (2 atoms): 5 to 7 s each on 16 vCPUs (AMD EPYC).", "HSE06 band edges of a bulk crystal in our DFT code (2 atoms): 8 s on 16 vCPUs (AMD EPYC)."]}